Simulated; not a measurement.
{"formula": "BaSr2In6", "space_group": "P6/mmm", "property": "plasma frequency and Fermi velocity", "method": {"name": "r²SCAN", "program": "The DFT code and BoltzTraP2 26.3.1", "known_error": "In our tests on 28 metals, its plasma frequencies missed the measured ones by 13% in the median and were mostly too high, most of all in the magnets Fe and FeSn, at 1.7 and 2.6 times the measured."}, "notes": ["BoltzTraP2 interpolated the bands from 420 irreducible k-points. The sums over the Fermi surface are at 300 K, without spin–orbit coupling. The plasma frequency is Drude's, unscreened. All electrons are taken to have one mean free path λ, which isn't calculated. Correlations that make electrons heavier are left out."], "structure": {"cell": {"a": 8.439, "c": 4.916}, "sites": [["Ba", "1a", 0, 0, 0], ["Sr", "2c", "1/3", "2/3", 0], ["In", "6k", 0.3353, 0, 0.5]], "relaxed_in": "r²SCAN", "starting_structure": "a calculated one from the Alexandria database"}, "values": {"plasma_frequency_eV": 2.95, "rms_fermi_velocity_1e5_m_per_s": 4.3, "resistivity_times_mean_free_path_1e-16_ohm_m2": 27.2, "lowest_plasma_frequency_eV": 2.8, "highest_plasma_frequency_eV": 3.23, "resistivity_times_mean_free_path_along_best_axis_1e-16_ohm_m2": 20.3, "resistivity_times_mean_free_path_along_worst_axis_1e-16_ohm_m2": 32.9}, "ground_state": {"method": "r²SCAN", "program": "dft", "energy_above_hull_meV_per_atom": 77, "magnetic_order": "none"}, "notes_on_the_results": {"notes": ["The plasma frequency is 2.80 eV in the ab plane and 3.23 along c, with a root mean square of 2.95. On their own k-mesh, these sums have 0.61 states per eV and atom at the Fermi level.", "The resistivity times λ is 32.9 × 10⁻¹⁶ Ω m² in the ab plane and 20.3 along c, with a harmonic mean of 27.2."]}, "run_times": {"this_property": ["r²SCAN single point with band energies (9 atoms, 200 k-points, bands at 42 k-points): 32 s on 4 vCPUs (Intel Xeon).", "r²SCAN single point with band energies, 6 runs (9 atoms, 200 k-points): from 11 s (bands at 80 k-points) to 22 s (bands at 420 k-points) on 16 vCPUs, summing to 1.7 min.", "BoltzTraP2, band interpolation and Boltzmann transport, 4 runs (9 atoms): from 5 s (8 bands, 42 irreducible k-points) to 11 s (8 bands, 160 irreducible k-points) on 4 vCPUs (Intel Xeon), summing to 27 s.", "Together these used 31 vCPU-minutes."]}}